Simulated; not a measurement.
{"formula": "HgBi2", "space_group": "C2/c", "property": "plasma frequency and Fermi velocity", "method": {"name": "r²SCAN+rVV10", "program": "The DFT code and BoltzTraP2 26.3.1", "known_error": "In our tests on 28 metals, its plasma frequencies missed the measured ones by 13% in the median and were mostly too high, most of all in the magnets Fe and FeSn, at 1.7 and 2.6 times the measured."}, "notes": ["BoltzTraP2 interpolated the bands from 13828 irreducible k-points. The sums over the Fermi surface are at 300 K, without spin–orbit coupling. The plasma frequency is Drude's, unscreened. All electrons are taken to have one mean free path λ, which isn't calculated. Correlations that make electrons heavier are left out."], "values": {"plasma_frequency_eV": 8.28, "rms_fermi_velocity_1e5_m_per_s": 14.2, "resistivity_times_mean_free_path_1e-16_ohm_m2": 10.5, "lowest_plasma_frequency_eV": 8.0, "highest_plasma_frequency_eV": 8.82, "resistivity_times_mean_free_path_along_best_axis_1e-16_ohm_m2": 9.07, "resistivity_times_mean_free_path_along_worst_axis_1e-16_ohm_m2": 11.5}, "structure": {"cell": {"a": 18.816, "b": 3.27, "c": 6.267, "beta": 103.73}, "sites": [["Hg", "4c", 0.25, 0.25, 0], ["Bi", "8f", 0.0894, 0.1077, 0.7986]], "relaxed_in": "r²SCAN+rVV10", "starting_structure": "a calculated one from the Alexandria database"}, "ground_state": {"method": "r²SCAN+rVV10", "program": "dft", "energy_above_hull_meV_per_atom": 63, "magnetic_order": "none"}, "notes_on_the_results": {"notes": ["The plasma frequency is 8.82 eV at 28° from [101], 8.01 at 26° from [10−1] and 8.00 along b, with a root mean square of 8.28. On their own k-mesh, these sums have 0.41 states per eV and atom at the Fermi level.", "The resistivity times λ is 9.07 × 10⁻¹⁶ Ω m² at 21° from [101], 11.4 at 27° from c and 11.5 along b, with a harmonic mean of 10.5.", "The remaining notes are on the crystal's structure and ground state.", "The crystal's relaxation began in space group P-1 with 6 atoms in the primitive cell, and ended within 0.03 Å of the higher symmetry of space group C2/c."]}, "run_times": {"this_property": ["r²SCAN+rVV10 single point with band energies, 14 runs (6 atoms, 280 k-points): from 10 s (bands at 320 k-points) to 60 s (bands at 2,765 k-points) on 16 vCPUs (AMD EPYC), summing to 7.5 min.", "BoltzTraP2, band interpolation and Boltzmann transport, 3 runs (6 atoms, 6 bands): from 12 s (242 irreducible k-points) to 20 s (1,639 irreducible k-points) on 4 vCPUs (AMD EPYC), summing to 45 s.", "BoltzTraP2, band interpolation and Boltzmann transport, 2 runs (6 atoms, 6 bands): 91 s (4,802 irreducible k-points) and 9.2 min (13,828 irreducible k-points) on 32 vCPUs.", "Together these used 7.8 vCPU-hours."]}}